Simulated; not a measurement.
{"formula": "YMgAg", "space_group": "Pnma", "property": "plasma frequency and Fermi velocity", "method": {"name": "r²SCAN", "program": "The DFT code and BoltzTraP2 26.3.1", "known_error": "In our tests on 28 metals, its plasma frequencies missed the measured ones by 13% in the median and were mostly too high, most of all in the magnets Fe and FeSn, at 1.7 and 2.6 times the measured."}, "notes": ["BoltzTraP2 interpolated the bands from 2208 irreducible k-points. The sums over the Fermi surface are at 300 K, without spin–orbit coupling. The plasma frequency is Drude's, unscreened. All electrons are taken to have one mean free path λ, which isn't calculated. Correlations that make electrons heavier are left out."], "values": {"plasma_frequency_eV": 3.29, "rms_fermi_velocity_1e5_m_per_s": 3.92, "resistivity_times_mean_free_path_1e-16_ohm_m2": 19.3, "lowest_plasma_frequency_eV": 2.41, "highest_plasma_frequency_eV": 3.94, "resistivity_times_mean_free_path_along_best_axis_1e-16_ohm_m2": 14.3, "resistivity_times_mean_free_path_along_worst_axis_1e-16_ohm_m2": 30.8}, "structure": {"cell": {"a": 7.121, "b": 4.675, "c": 8.428}, "sites": [["Y", "4c", 0.037, 0.25, 0.1763], ["Mg", "4c", 0.1412, 0.25, 0.5569], ["Ag", "4c", 0.2575, 0.25, 0.8743]], "relaxed_in": "r²SCAN", "starting_structure": "a calculated one from the Alexandria database"}, "ground_state": {"method": "r²SCAN", "program": "dft", "energy_above_hull_meV_per_atom": 25, "magnetic_order": "none"}, "notes_on_the_results": {"notes": ["The plasma frequency is 3.94 eV along b, 3.33 along a and 2.41 along c, with a root mean square of 3.29. On their own k-mesh, these sums have 0.63 states per eV and atom at the Fermi level.", "The resistivity times λ is 14.3 × 10⁻¹⁶ Ω m² along b, 18.8 along a and 30.8 along c, with a harmonic mean of 19.3.", "The remaining notes are on the crystal's structure and ground state.", "The crystal lies 25 meV per atom above another structure of this formula, a measured one (COD 1509459) in space group P-62m."]}, "run_times": {"this_property": ["r²SCAN single point with band energies, 10 runs (12 atoms, 168 k-points): from 9 s (bands at 60 k-points) to 54 s (bands at 1,104 k-points) on 16 vCPUs, summing to 4.4 min.", "BoltzTraP2, band interpolation and Boltzmann transport, 5 runs (12 atoms, 10 bands): from 6 s (140 irreducible k-points) to 31 s (2,208 irreducible k-points) on 4 vCPUs (Intel Xeon), summing to 58 s.", "Together these used 74 vCPU-minutes."]}}